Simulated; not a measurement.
{"formula": "Zr3VTe8", "space_group": "C2/m", "property": "electric field gradients and quadrupole couplings", "method": {"name": "r²SCAN+rVV10", "program": "dft", "known_error": "These runs use the DFT code's usual PAW data, as the ground state did."}, "notes": ["The gradients are for atoms at rest. Vzz is the tensor's principal value of largest size. A coupling is the size of eQVzz/h, for the isotope's tabulated quadrupole moment Q (Stone, IAEA, INDC(NDS)-0833, 2021). A site's number counts its element's sites in the structure's order.", "Spin–orbit coupling is left out, which can move the gradients at and beside Te. In our tests it moved some heavy elements' by next to nothing, and Bi's in Bi₂Se₃ by over half.", "The gradients are those of the magnetic state, whose order, uneven filling of the orbitals or slight distortion can give a site a gradient or an asymmetry that the structure's symmetry forbids. Where it makes a site's atoms differ, the largest is given. An NQR line leaves out the hyperfine field of that order, which would split it.", "The remaining notes are on the crystal's structure and ground state.", "r²SCAN+rVV10 can give a metal moments that are too large, or that the real one lacks, and can choose the wrong order."], "caution": "Some of these results are doubtful; see the notes after them.", "structure": {"cell": {"a": 13.495, "b": 7.793, "c": 8.349, "beta": 122.78}, "sites": [["Zr", "2a", 0, 0, 0], ["Zr", "4e", 0.25, 0.25, 0], ["V", "2b", 0, 0.5, 0], ["Te", "4i", 0.2536, 0, 0.2595], ["Te", "4i", 0.2549, 0, 0.7492], ["Te", "8j", 0.0034, 0.2586, 0.2506]], "relaxed_in": "r²SCAN+rVV10", "starting_structure": "a calculated one from the Alexandria database"}, "values": {"sites": {"Zr1": {"Vzz_1e21_V_per_m2": -4.91, "asymmetry": 0.15, "isotope": "91Zr", "quadrupole_coupling_size_MHz": 20.9, "highest_NQR_line_MHz": 6.23}, "Zr2": {"Vzz_1e21_V_per_m2": -4.72, "asymmetry": 0.08, "isotope": "91Zr", "quadrupole_coupling_size_MHz": 20.1, "highest_NQR_line_MHz": 6.02}, "V": {"Vzz_1e21_V_per_m2": -5.6, "asymmetry": 0.49, "Vzz_axis": "at 45° to its shortest bond (to Te)", "isotope": "51V", "quadrupole_coupling_size_MHz": 7.04, "highest_NQR_line_MHz": 1.47}, "Te1": {"Vzz_1e21_V_per_m2": -8.14, "asymmetry": 0.08}, "Te2": {"Vzz_1e21_V_per_m2": -12.9, "asymmetry": 0.47}, "Te3": {"Vzz_1e21_V_per_m2": -10.5, "asymmetry": 0.73}}}, "ground_state": {"method": "r²SCAN+rVV10", "program": "dft", "energy_above_hull_meV_per_atom": 63, "magnetic_order": "ferromagnetic", "kind_of_order_is_decided_in_this_method": false}, "notes_on_the_results": {"notes": ["At V, a coarser mesh of k-points changes the gradient by 7%.", "At Zr1, Zr2, Te1, Te2 and Te3, a coarser mesh of k-points may change the gradient by up to a quarter, or by 0.04 × 10²¹ V/m² where it is small.", "The remaining notes are on the crystal's structure and ground state.", "The crystal's structure is within 0.1 Å of space group R-3m.", "The magnetic order is undecided, since the lowest states are too close to rank with confidence."]}, "run_times": {"this_property": ["r²SCAN+rVV10 single point with electric field gradients (12 atoms, 8×8×8 k-mesh, spin-polarised): 2.5 min on 16 vCPUs (Intel Xeon).", "r²SCAN+rVV10 single point with electric field gradients on a coarser k-mesh as a check (12 atoms, 288 k-points, spin-polarised): 3.0 min on 16 vCPUs (Intel Xeon).", "Together these used 87 vCPU-minutes."]}}